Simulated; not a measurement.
{"formula": "Rb3YSb2O6", "space_group": "P-3m1", "property": "electric field gradients and quadrupole couplings", "method": {"name": "r²SCAN", "program": "dft", "known_error": "In our tests on 74 crystals, 83 quadrupole couplings of various elements lay typically 10% from the measured ones, and within 25% four times in five, though small ones can be far off."}, "notes": ["The gradients are for atoms at rest. Vzz is the tensor's principal value of largest size. A coupling is the size of eQVzz/h, for the isotope's tabulated quadrupole moment Q (Stone, IAEA, INDC(NDS)-0833, 2021). A site's number counts its element's sites in the structure's order.", "Spin–orbit coupling is left out, which can move the gradients at and beside Sb. In our tests it moved some heavy elements' by next to nothing, and Bi's in Bi₂Se₃ by over half.", "The remaining notes are on the crystal's structure and ground state.", "The gap in r²SCAN is typically 20 to 30% too narrow, by our tests."], "values": {"sites": {"Rb1": {"Vzz_1e21_V_per_m2": -9.57, "asymmetry": 0.0, "isotope": "87Rb", "quadrupole_coupling_size_MHz": 30.9, "highest_NQR_line_MHz": 15.5}, "Rb2": {"Vzz_1e21_V_per_m2": 4.53, "asymmetry": 0.0, "isotope": "87Rb", "quadrupole_coupling_size_MHz": 14.6, "highest_NQR_line_MHz": 7.31}, "Y": {"Vzz_1e21_V_per_m2": -0.82, "asymmetry": 0.0}, "Sb": {"Vzz_1e21_V_per_m2": -30.3, "asymmetry": 0.0, "Vzz_axis": "along c", "isotope": "121Sb", "quadrupole_coupling_size_MHz": 398, "highest_NQR_line_MHz": 119}, "O": {"Vzz_1e21_V_per_m2": 7.91, "asymmetry": 0.11, "isotope": "17O", "quadrupole_coupling_size_MHz": 4.9, "highest_NQR_line_MHz": 1.47}}}, "structure": {"cell": {"a": 6.128, "c": 7.451}, "sites": [["Rb", "1a", 0, 0, 0], ["Rb", "2d", "1/3", "2/3", 0.3425], ["Y", "1b", 0, 0, 0.5], ["Sb", "2d", "1/3", "2/3", 0.8035], ["O", "6i", 0.1729, 0.8271, 0.68]], "relaxed_in": "r²SCAN", "starting_structure": "a calculated one from the Alexandria database"}, "ground_state": {"method": "r²SCAN", "program": "dft", "energy_above_hull_meV_per_atom": 0, "magnetic_order": "none"}, "notes_on_the_results": {"notes": ["By Löwdin's projections, Sb's p orbital along the axis of Vzz holds 1.02 electrons, and the two across it 0.60 each on average. These counts move charge from anions to cations, so they compare only between sites with like neighbours, and to about 0.03 electron. In our tests such counts followed large changes of a gradient, but not always those of about 10%."]}, "run_times": {"this_property": ["r²SCAN single point with electric field gradients (12 atoms, 144 k-points): 6 s on 4 vCPUs (AMD EPYC).", "r²SCAN single point (12 atoms, 144 k-points): 9 s on 4 vCPUs (AMD EPYC).", "Together these used 60 vCPU-seconds."]}}